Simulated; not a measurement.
{"formula": "RbSc5S8", "space_group": "C2/m", "property": "effective masses", "method": {"name": "r²SCAN without spin–orbit coupling or phonons, as the bare bands' conductivity masses, averaged over each edge's carriers at 300 K", "program": "The DFT code and BoltzTraP2 26.3.1", "known_error": "In our tests against HSE06 with spin–orbit coupling, r²SCAN's mean masses were 8% off for the electrons of 12 semiconductors and 13% off for the holes of nine, which were mostly too light."}, "notes": ["A carrier's mass is the harmonic mean over directions.", "The distance to the next band is the least at one k-point, among the states within 0.1 eV of the edge.", "Coordinates of k are in the reciprocal axes of the conventional cell.", "The remaining notes are on the crystal's structure and ground state.", "The gap in r²SCAN is typically 20 to 30% too narrow, by our tests."], "caution": "Some of these results are doubtful; see the notes after them.", "values": {"electron_mass_mₑ": 1.4, "electron_masses_by_direction_mₑ": {"along b": 0.8, "at 2° from a": 1.4, "at 2° from the normal to the ab plane": 4.3}, "electron_density_of_states_mass_mₑ": 2.9, "effective_density_of_conduction_states_at_300_K_per_cm3": 1.3e+20, "conduction_bottom_at": "zone-boundary point k = (0.5, 0.5, −0.5)", "distance_to_the_next_conduction_band_eV": 0.25, "hole_mass_mₑ": 0.78, "hole_masses_by_direction_mₑ": {"at 6° from a": 0.5, "along b": 0.63, "at 6° from the normal to the ab plane": 4.4}, "hole_density_of_states_mass_mₑ": 1.5, "effective_density_of_valence_states_at_300_K_per_cm3": 4.7e+19, "valence_top_at": "Γ", "distance_to_the_next_valence_band_eV": 0.0}, "structure": {"cell": {"a": 19.138, "b": 3.737, "c": 9.231, "beta": 104.64}, "sites": [["Rb", "2a", 0, 0, 0], ["Sc", "2d", 0, 0.5, 0.5], ["Sc", "4i", 0.1563, 0, 0.4604], ["Sc", "4i", 0.2043, 0, 0.8417], ["S", "4i", 0.078, 0, 0.6495], ["S", "4i", 0.2668, 0, 0.3487], ["S", "4i", 0.3309, 0, 0.0096], ["S", "4i", 0.4168, 0, 0.6824]], "relaxed_in": "r²SCAN", "starting_structure": "a calculated one from the Alexandria database"}, "ground_state": {"method": "r²SCAN", "program": "dft", "energy_above_hull_meV_per_atom": 3, "magnetic_order": "none"}, "notes_on_the_results": {"notes": ["HSE06 puts the conduction bottom at zone-boundary point k = (1, 0, 0), so the electrons' masses may differ from these."]}, "run_times": {"this_property": ["r²SCAN single point with band energies, 6 runs (14 atoms, 36 k-points): from 6 s (bands at 60 k-points) to 33 s (bands at 262 k-points) on 16 vCPUs, summing to 1.7 min.", "BoltzTraP2, band interpolation and Boltzmann transport (14 atoms, 5 bands, 722 irreducible k-points): 24 s on 4 vCPUs (AMD EPYC).", "Together these used 29 vCPU-minutes."]}}